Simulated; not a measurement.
{"formula": "Sm2Ru3Si5", "space_group": "P4/mnc", "property": "Bader charges", "method": {"name": "r²SCAN, with Bader's analysis of the density", "program": "our DFT code", "known_error": "In our tests on ten compounds of lanthanides with 4f in the core, our DFT code's charge on the lanthanide was 0.03 to 0.08 e higher than VASP's, and no other element's differed by more."}, "notes": ["Sites are numbered by element in the order of the structure's list, and are given only where an element's atoms differ by 0.05 e or more.", "A Bader charge is not an oxidation state: in a salt it's usually smaller, and in an alloy it also counts how the atoms share the space.", "Our own script averages the atoms' charges, and gives any maximum of the density on a bond between two like atoms of a non-metal or metalloid to those atoms.", "Electrons between the atoms, as in an electride, count as an atom's unless the density has a maximum there.", "The remaining notes are on the crystal's structure and ground state.", "Sm is calculated as trivalent, with its 4f electrons held in the core, so their moment and levels are left out. Its PAW file is pslibrary's, regenerated with an added f projector that was set by agreement with VASP."], "caution": "The crystal's structure or ground state is in some doubt; see the notes after the results.", "values": {"mean_charges_e": {"Sm": 1.51, "Ru": -0.96, "Si": -0.02}, "charges_of_unlike_sites_e": {"Si1": -0.16, "Si2": -0.17, "Si3": 0.19}, "mean_basin_volumes_Å3": {"Sm": 17.4, "Ru": 18.2, "Si": 15.0}}, "structure": {"cell": {"a": 10.748, "c": 5.703}, "sites": [["Sm", "8h", 0.0721, 0.2346, 0], ["Ru", "4d", 0, 0.5, 0.25], ["Ru", "8h", 0.3535, 0.6247, 0], ["Si", "4e", 0, 0, 0.2714], ["Si", "8g", 0.1725, 0.6725, 0.25], ["Si", "8h", 0.179, 0.4783, 0]], "relaxed_in": "r²SCAN", "starting_structure": "a calculated one from the Materials Project"}, "ground_state": {"method": "r²SCAN", "program": "our DFT code", "energy_above_hull_meV_per_atom": 0, "magnetic_order_without_4f_moments": "none"}, "notes_on_the_results": {"notes": ["The remaining notes are on the crystal's structure and ground state.", "Learned potentials relaxed some other structures of this formula and put them higher, and DFT didn't calculate them, so one may still be lower."]}, "run_times": {"this_property": ["Our DFT code, r²SCAN single point with Bader charges (40 atoms, 160 k-points): 39 s on 16 vCPUs (AMD EPYC)."]}}